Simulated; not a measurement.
{"formula": "La3Sb3N", "space_group": "C2/m", "property": "band gap", "method": {"name": "HSE06, without phonons or spin–orbit coupling, but for the values that name the coupling", "program": "dft", "known_error": "In our tests HSE06 closed several narrow gaps, of up to 0.3 eV, and an optical one of 0.75 eV. A zero can also be false where the real crystal has a lower symmetry."}, "notes": ["The calculation keeps the crystal's symmetry, so it could miss a gap that needs orbitals or charges to order, or atoms to pair."], "structure": {"cell": {"a": 8.188, "b": 11.411, "c": 8.93, "beta": 102.59}, "sites": [["La", "4i", 0.1519, 0, 0.3822], ["La", "8j", 0.2245, 0.3334, 0.2391], ["Sb", "4g", 0, 0.125, 0], ["Sb", "4h", 0, 0.3015, 0.5], ["Sb", "4i", 0.3701, 0, 0.0807], ["N", "4i", 0.153, 0, 0.6442]], "relaxed_in": "r²SCAN+rVV10", "starting_structure": "a calculated one from the Alexandria database"}, "values": {"band_gap_eV": 0.0, "band_gap_with_spin_orbit_eV": 0.0}, "ground_state": {"method": "r²SCAN+rVV10", "program": "dft", "energy_above_hull_meV_per_atom": 43, "band_gap_eV": 0.0, "band_gap_with_spin_orbit_eV": 0.0, "magnetic_order": "none"}, "notes_on_the_results": {"notes": ["When HSE06 is made self-consistent with spin–orbit coupling, there is still no gap."]}, "run_times": {"this_property": ["HSE06 single point with band energies (14 atoms, 45 k-points, bands at 10 k-points): 37 s on 32 vCPUs (AMD EPYC).", "r²SCAN+SOC single point with band energies (14 atoms, 63 k-points, with a search for the band edges over many further k-points): 87 s on 16 vCPUs (AMD EPYC).", "HSE06+SOC single point with band energies (14 atoms, 45 k-points, bands at 3 k-points): 6.4 min on 16 vCPUs (AMD EPYC).", "r²SCAN single point (14 atoms, 24 k-points): 17 s on 4 vCPUs (AMD EPYC).", "r²SCAN single point (14 atoms, 245 k-points): 25 s on 16 vCPUs (AMD EPYC).", "r²SCAN single point with band energies, 3 runs (14 atoms, 120 k-points): from 9 s (bands at 26 k-points) to 34 s (bands at 152 k-points) on 16 vCPUs (AMD EPYC), summing to 59 s.", "Together these used 2.8 vCPU-hours."]}}